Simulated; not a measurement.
{"formula": "Ru5Ir3", "space_group": "Cmmm", "property": "optical response and colour of a metal", "method": {"name": "r²SCAN", "program": "dft", "known_error": "In our tests on 21 metals, its reflectance near 633 nm missed the measured one by 4 percentage points in the median, but by 19 to 28 in copper, TiN and AuAl₂, and in an earlier test by 38 in VN."}, "notes": ["The spectrum is that of independent particles, without local fields or spin–orbit coupling. The free electrons' damping isn't calculated, but taken as 0.1 eV. The transitions between bands are smeared by 0.1 eV, and their lifetimes, which would smooth peaks and dips, are left out.", "A reflectance is a flat surface's at normal incidence, and the colour is that of its mirror reflection in daylight. They and ε are means over polarisations. The film is free-standing and has that mean ε, and the sunlight is AM1.5G. The sphere is far smaller than the wavelength, and a value for a range is a mean over photon energy.", "The lowest plasmon is taken as the first energy at which ε₁ rises through zero with an ε₂ under 2, or under 5 if that zero is sharp."], "values": {"unscreened_plasma_energy_of_free_electrons_eV": 9.47, "polarisation_of_plasmon_and_onset": "none, as they are those of the mean ε", "lowest_plasmon_eV": null, "interband_onset_eV": null, "reflectance_percent": {"450 nm": 75, "550 nm": 74, "633 nm": 75, "650 nm": 75}, "permittivity_at_633_nm": {"ε1": -23, "ε2": 45}, "interband_ε2": {"0.5 eV": 61, "0.75 eV": 45, "1 eV": 54, "1.25 eV": 49, "1.5 eV": 47, "2 eV": 43, "3 eV": 23, "5 eV": 5.1}, "plasmonic_quality_−ε1/ε2_at_633_nm": 0.51, "colour_CIELAB": {"L*": 89, "a*": 0, "b*": 0, "C*": 0}, "sunlight_absorbed_by_an_opaque_piece_percent": 21, "daylight_through_a_10_nm_film_percent": 8, "width_of_hyperbolic_range_eV": 0.0, "absorption_of_a_small_sphere_in_water_um2_per_um3": {"400 to 700 nm": 6.1, "700 to 1350 nm": 2.0}, "mean_interband_ε2_from_800_to_2500_nm": 49}, "structure": {"cell": {"a": 7.606, "b": 7.619, "c": 3.802}, "sites": [["Ru", "2a", 0, 0, 0], ["Ru", "4e", 0.25, 0.25, 0], ["Ru", "4j", 0, 0.2484, 0.5], ["Ir", "2b", 0.5, 0, 0], ["Ir", "4h", 0.2489, 0, 0.5]], "relaxed_in": "r²SCAN", "starting_structure": "a calculated one from the Alexandria database"}, "ground_state": {"method": "r²SCAN", "program": "dft", "energy_above_hull_meV_per_atom": 51, "magnetic_order": "none"}, "notes_on_the_results": {"notes": ["The free electrons' plasma energy is 9.47 eV (9.5 along a, 9.5 along b and 9.4 along c). The mean ε₁ first rises through zero at 9.75 eV, but with an ε₂ of 2.2 that is too damped to count as a plasmon. With such a loss a zero counts only if its width is under a fifth of its energy, and this one's width is 5.17 eV. The mean ε has no plasmon up to 24 eV.", "The mean ε₂ of the transitions between bands is already over 1 at 0.3 eV, the lowest energy that is looked at, so no onset is given.", "The absorption of a small sphere of it in water has no strong, clear peak between 0.5 and 5 eV, but rises to 32 μm² per μm³ by 5 eV. The sphere's plasmon needs ε₁ near −3.5 and a small ε₂."]}, "run_times": {"this_property": ["r²SCAN single point with independent-particle optics (8 atoms, 512 k-points, 147 bands, k·p interpolation between the k-points): 4.1 min on 4 vCPUs (Intel Xeon)."]}}